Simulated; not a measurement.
{"formula": "C8H8CdN6S2", "space_group": "P2_1/c", "property": "relaxed structure and formation energy", "method": {"name": "r²SCAN+rVV10", "program": "dft", "known_error": "On molecular and organic crystals with hydrogen in our tests, none with a Hubbard U, it put 14 formation energies 0.1 eV per atom below their measured enthalpies, and made volumes 5% too small, on average. Its competing phases and elements may have used one too. Put on one zero, their energies agreed within 0.13 meV per atom in nine of ten, but about one magnetic run in fifty ended in another state."}, "notes": ["The hull is built from a list of measured and predicted phases of these elements, in the same method. Most of those were relaxed by a learned potential and then loosely by DFT, which in a few left the potential's cell as it was.", "The formation energy leaves out zero-point energy, which matters with so much hydrogen, and in our tests those of compounds rich in N–H bonds lay 0.06 to 0.19 eV per atom below their measured enthalpies.", "An organic compound can lie far above the hull and still keep, since its bonds change only over high barriers.", "The groups are judged by their atoms' distances, and leave out bonds to metals.", "A label such as C1 counts that element's sites, in the structure's order.", "The formation energy is relative to hcp Cd, graphite, N₂ molecules, H₂ molecules and orthorhombic S₈.", "Our list of phases has no other structure of this formula, so none was compared.", "The gap in r²SCAN+rVV10 is typically 20 to 30% too narrow, by our tests."], "values": {"formation_energy_eV_per_atom": -0.047, "energy_above_hull_meV_per_atom": 196, "cohesive_energy_eV_per_atom": 4.71, "band_gap_eV": 4.58, "gap_is_direct": false, "least_direct_gap_eV": 4.59, "density_g_per_cm3": 2.07, "volume_Å3_per_atom": 11.73, "magnetic_order": "none", "covalent_groups_of_non_metals_per_formula_unit": {"CNS": 2, "C3H4N2": 2}, "dimensions_of_bonding": 1, "is_polar": false, "nearest_neighbours_Å": {"N–H": 1.02, "C–H": 1.08, "C–N": 1.17, "C–S": 1.63, "Cd–N": 2.28}, "neighbours": {"Cd": "4 N (2 at 2.28 and 2 at 2.31 Å) and 2 S at 2.85 Å [CdN₄S₂ octahedron]", "C1": "1 N at 1.17 Å and 1 S at 1.63 Å (N–C–S 179°)", "C2 and C4": "1 H at 1.08 Å, 1 C at 1.37 Å and 1 N at 1.37 to 1.38 Å (C–C–N 106 to 109°)", "C3": "1 H at 1.08 Å and 2 N at 1.32 and 1.34 Å (N–C–N 110°)", "N1": "1 C at 1.17 Å and 1 Cd at 2.31 Å (C–N–Cd 145°)", "N2": "2 C at 1.32 and 1.38 Å (106° apart) and 1 Cd at 2.28 Å", "N3": "1 H at 1.02 Å and 2 C at 1.34 and 1.37 Å (C–N–C 109°)", "H1, H3 and H4": "1 C at 1.08 Å", "H2": "1 N at 1.02 Å, facing 1 S at 2.45 Å (N–H···S 161°)", "S": "1 C at 1.63 Å and 1 Cd at 2.85 Å (C–S–Cd 91°)"}, "lowest_mixture_of_other_formulas": [{"formula": "C3H6N6", "space_group": "P2_1/c", "share_of_atoms": 0.533, "formation_energy_eV_per_atom": -0.23}, {"formula": "C", "share_of_atoms": 0.213}, {"formula": "(NH4)2S5", "space_group": "P2_1/c", "share_of_atoms": 0.1, "formation_energy_eV_per_atom": -0.3, "structure_is_from": "the Materials Project"}, {"formula": "CdS", "space_group": "P6_3mc", "share_of_atoms": 0.08, "formation_energy_eV_per_atom": -0.786, "structure_is_from": "the Materials Project"}, {"formula": "(NH4)2S", "space_group": "Fm-3m", "share_of_atoms": 0.073, "formation_energy_eV_per_atom": -0.377, "structure_is_from": "OQMD"}], "energy_above_that_mixture_meV_per_atom": 196}, "structure": {"cell": {"a": 7.689, "b": 5.641, "c": 14.198, "beta": 107.77}, "sites": [["Cd", "2a", 0, 0, 0], ["C", "4e", 0.0833, -0.0015, 0.3972], ["C", "4e", 0.3555, 0.6881, 0.134], ["C", "4e", 0.4365, 0.0322, 0.0945], ["C", "4e", 0.4585, 0.199, 0.3282], ["N", "4e", 0.1196, 0.1746, 0.4429], ["N", "4e", 0.2915, 0.6031, 0.5857], ["N", "4e", 0.4108, 0.082, 0.854], ["H", "4e", 0.2647, 0.5455, 0.1378], ["H", "4e", 0.2821, 0.0166, 0.8393], ["H", "4e", 0.3583, 0.0744, 0.2863], ["H", "4e", 0.4342, 0.2085, 0.0647], ["S", "4e", 0.0294, 0.7448, 0.8323]], "relaxed_in": "r²SCAN+rVV10", "before_relaxation": {"source": "a measured one from the Crystallography Open Database", "space_group": "P2_1/c", "cell": {"a": 7.804, "b": 5.765, "c": 14.634, "beta": 109.02}, "sites": [["Cd", "2a", 0, 0, 0], ["C", "4e", 0.0742, 0.0038, 0.3976], ["C", "4e", 0.3617, 0.7083, 0.1327], ["C", "4e", 0.4344, 0.0436, 0.0934], ["C", "4e", 0.4567, 0.2238, 0.331], ["N", "4e", 0.103, 0.1778, 0.438], ["N", "4e", 0.2925, 0.5898, 0.5847], ["N", "4e", 0.4139, 0.0648, 0.8563], ["H", "4e", 0.291, 0.5764, 0.1387], ["H", "4e", 0.301, 0.0069, 0.8415], ["H", "4e", 0.3745, 0.1082, 0.2942], ["H", "4e", 0.4285, 0.1967, 0.0668], ["S", "4e", 0.0277, 0.7449, 0.8385]]}}, "measured": ["Measured at an unlisted temperature: a = 7.804 Å, b = 5.765 Å, c = 14.634 Å and β = 109.02° (Chen et al., Acta Crystallographica C, 1999; COD 2009299). The relaxed volume is 5.8% smaller. In the measured cell, the relaxed fractional coordinates put every atom but H within 0.16 Å of its measured place, and every H within 0.27 Å. A measured place of H is often rough, above all where it was found with X-rays, which hardly see H and put it too near the atom that it is bonded to. One C atom's nearest N in the measured crystal lies at 1.15 Å, and in the relaxed one those two lie 1.17 Å apart. Either the calculation or the measurement may be at fault, since published coordinates are often much less sure than the cell."], "notes_on_the_results": {"notes": ["DFT reaches this structure both by itself and after a learned potential has taken the relaxation's first steps. No distortion of lower symmetry was looked for, except any that an order of spins or orbitals brings, so the crystal may be unstable against one.", "Its volume ends 6% smaller than in the measured structure from which it began. The calculation leaves out thermal and zero-point expansion.", "The strongest bonds, judged by their lengths, form chains, and the shortest contact between those is H–S at 2.45 Å. Between atoms other than H it is C–C at 3.14 Å.", "No moments survive from a start with parallel spins.", "The band gap is indirect, from Γ to the zone-boundary point k = (0.5, 0, 0). The least direct gap lies at the zone-boundary point k = (0.5, 0, 0). Here k is in the reciprocal axes of the conventional cell."]}, "run_times": {"relaxation_and_ground_state": ["The learned potential PET-MAD, first guess at the structure, which DFT may not use (50 atoms): 18 s on 4 vCPUs (AMD EPYC).", "r²SCAN+rVV10 single point, 2 runs (50 atoms, 18 k-points, spin-polarised): 14 s each on 16 vCPUs (AMD EPYC).", "r²SCAN+rVV10 relaxation, 4 runs (50 atoms): from 12 s (12 k-points, 5 steps) to 27 s (18 k-points, 11 steps) on 16 vCPUs (AMD EPYC), summing to 75 s.", "r²SCAN+rVV10 single point with band energies, 2 runs (50 atoms, 18 k-points): 12 s (bands at 21 k-points) and 22 s (bands at 58 k-points) on 16 vCPUs (AMD EPYC).", "Together these used 38 vCPU-minutes."]}}